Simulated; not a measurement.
{"formula": "K2AgIn3Se6", "space_group": "C2/c", "property": "the gap in a hybrid made for molecules, with unscreened exchange at long range", "method": {"name": "a long-range corrected hybrid, starting from the crystal as relaxed in r²SCAN+rVV10", "program": "dft", "settings": {"hybrid": "CAM-B3LYP"}, "run_in": "CAM-B3LYP", "as_run": ["The DFT code calculated the crystal as relaxed in r²SCAN+rVV10, with no atom moved, in CAM-B3LYP, which has 19% exact exchange at short range and 65% at long range, with parameters fitted to molecules."], "in_general": "CAM-B3LYP (Yanai et al., 2004) and LC-ωPBE (Vydrov and Scuseria, 2006) lack a crystal's screening. Spin–orbit coupling and zero-point motion are left out. Allowing for those, in our tests CAM-B3LYP's gaps were 1 to 3 eV too wide in semiconductors and main-group oxides, and LC-ωPBE's 4 to 5, reaching 5 and 7 with partly filled d shells. CAM-B3LYP was within about 1 eV in alkali halides and alkaline-earth fluorides. The DFT code gives the levels and the moments. Our own scripts find the band edges, taking levels between the k-mesh's points from a like hybrid of shorter range."}, "notes": ["The DFT code calculated the crystal as relaxed in r²SCAN+rVV10, with no atom moved, in CAM-B3LYP, which has 19% exact exchange at short range and 65% at long range, with parameters fitted to molecules."], "values": {"band_gap_by_CAM-B3LYP_in_eV": 4.61}, "structure": {"cell": {"a": 11.674, "b": 11.668, "c": 21.268, "beta": 98.1}, "sites": [["K", "8f", 0.07, 0.1775, 0.0837], ["K", "8f", 0.1545, 0.4504, 0.4163], ["Ag", "4e", 0, 0.0628, 0.25], ["Ag", "4e", 0, 0.5667, 0.25], ["In", "8f", 0.0355, 0.1845, 0.8901], ["In", "8f", 0.2132, 0.4364, 0.6107], ["In", "8f", 0.247, 0.186, 0.75], ["Se", "8f", 0.046, 0.3345, 0.5375], ["Se", "8f", 0.0995, 0.4258, 0.1743], ["Se", "8f", 0.118, 0.0531, 0.6736], ["Se", "8f", 0.1396, 0.2018, 0.3262], ["Se", "8f", 0.1565, 0.0363, 0.9628], ["Se", "8f", 0.1563, 0.317, 0.8267]], "relaxed_in": "r²SCAN+rVV10", "starting_structure": "a calculated one from the Materials Project"}, "notes_on_the_results": {"notes": ["Band gap (CAM-B3LYP): 4.61 eV, direct, at Γ. r²SCAN+rVV10's own gap is 1.58 eV, and direct."]}, "run_times": {"this_calculation": ["CAM-B3LYP single point (48 atoms, 4 k-points): 7.7 min on 32 vCPUs (AMD EPYC)."]}}